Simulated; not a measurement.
{"formula": "Sc2HfNi3", "space_group": "Cmmm", "property": "Bader charges", "method": {"name": "r²SCAN, with Bader's analysis of the density", "program": "our DFT code", "known_error": "In our tests on over 100 crystals, our DFT code's and VASP's mean charges of an element differed by 0.01 e in the median, and by about 0.3 e at most, in perchlorates, where our DFT code's match a calculation with all the electrons."}, "notes": ["Sites are numbered by element in the order of the structure's list, and are given only where an element's atoms differ by 0.05 e or more.", "A Bader charge is not an oxidation state: in a salt it's usually smaller, and in an alloy it also counts how the atoms share the space.", "Our own script averages the atoms' charges, and gives any maximum of the density on a bond between two like atoms of a non-metal or metalloid to those atoms.", "Electrons between the atoms, as in an electride, count as an atom's unless the density has a maximum there.", "The values leave out spin–orbit coupling."], "values": {"mean_charges_e": {"Sc": 1.5, "Hf": 1.41, "Ni": -1.47}, "charges_of_unlike_sites_e": {"Ni1": -1.35, "Ni2": -1.53}, "mean_basin_volumes_Å3": {"Sc": 11.0, "Hf": 14.0, "Ni": 19.5}}, "structure": {"cell": {"a": 4.436, "b": 13.58, "c": 3.14}, "sites": [["Sc", "4i", 0, 0.3305, 0], ["Hf", "2a", 0, 0, 0], ["Ni", "2c", 0.5, 0, 0.5], ["Ni", "4j", 0, 0.1545, 0.5]], "relaxed_in": "r²SCAN", "starting_structure": "a calculated one from the Alexandria database"}, "ground_state": {"method": "r²SCAN", "program": "our DFT code", "energy_above_hull_meV_per_atom": 21, "magnetic_order": "none"}, "run_times": {"this_property": ["Our DFT code, r²SCAN single point with Bader charges (6 atoms, 936 k-points): 23 s on 4 vCPUs (AMD EPYC)."]}}